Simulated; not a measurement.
{"formula": "CeHICl", "space_group": "P6_3mc", "property": "refractive index and optical absorption", "method": {"name": "r²SCAN+rVV10 by independent particles, moved to HSE06's gap, without excitons, local fields, phonons or spin–orbit coupling", "program": "dft", "known_error": "We have no test on magnets, and in our tests on 54 other crystals with direct gaps over 1.2 eV, it missed the refractive index measured below the gap by 3% on average."}, "notes": ["Spin–orbit coupling, which is left out, splits a partly filled f shell, and may change the gap and this spectrum markedly.", "The onsets share the error of HSE06's gap. We have no test on such magnets, and in our tests on 44 magnetic insulators of 3d metals HSE06 missed the measured gap by 0.7 eV on average.", "The remaining notes are on the crystal's structure and ground state.", "r²SCAN leaves the 4f electron of trivalent Ce at the Fermi level, which can make an insulator a metal. A partly filled 4f shell has several states in r²SCAN, and a calculation can end in one that is up to 0.1 eV per atom above the lowest.", "r²SCAN+rVV10 can choose the wrong magnetic order, or give one to a crystal that really has none."], "caution": "Some of these results are doubtful; see the notes after them.", "values": {"refractive_index_at_long_wavelengths": 1.93, "electronic_permittivity": 3.72, "refractive_index_at_589_nm": 1.96, "refractive_index_at_589_nm_by_polarisation": {"across c": 1.98, "along c": 1.92}, "birefringence_at_long_wavelengths": 0.06, "birefringence_at_589_nm": 0.066, "abbe_number": 41, "onset_of_direct_absorption_at_1_per_μm_eV": 4.12, "onset_above_band_gap_eV": 0.01, "onset_of_direct_absorption_at_10_per_μm_eV": 6.31, "direct_absorption_at_589_nm_per_μm": 0, "efficiency_of_an_ideal_solar_cell_0.5_μm_thick_by_direct_absorption_percent": 0.0}, "structure": {"cell": {"a": 4.072, "c": 14.161}, "sites": [["Ce", "2a", 0, 0, 0], ["H", "2b", "1/3", "2/3", 0.0039], ["I", "2b", "1/3", "2/3", 0.6564], ["Cl", "2b", "1/3", "2/3", 0.3797]], "relaxed_in": "r²SCAN+rVV10", "starting_structure": "a calculated one from the Open Quantum Materials Database"}, "ground_state": {"method": "r²SCAN+rVV10", "program": "dft", "energy_above_hull_meV_per_atom": 3, "magnetic_order": "ferromagnetic", "kind_of_order_is_decided_in_this_method": false}, "notes_on_the_results": {"notes": ["Every transition is moved up by 3.20 eV, which makes the least direct gap 4.11 eV, as in HSE06. That is also its band gap. The calculated cell, of 32 atoms, is nearly 4 copies of a smaller one, whose bands it folds together, so the least direct gap here may be an indirect gap of that smaller cell.", "The transition across r²SCAN+rVV10's least direct gap is forbidden or nearly so: its Kane energy 2|p|²/m is under 0.01 eV. The first transition at that point whose mean Kane energy is 1 eV or more lies 2.58 eV higher.", "Some polarisation reaches 1 per μm at 4.11 eV, and at 4.22 eV all of them do, a spread of 0.11 eV. By axis, it is first reached at 4.12 eV across c and 4.22 eV along c.", "Up to 11 eV, the mean ε₂, smoothed by 0.1 eV, has peaks of 0.40 at 4.2 eV, 0.23 at 5.0 eV and 8.0 at 9.5 eV.", "The shift exceeds the gap that it corrects, so the strength of the absorption near the edge is uncertain. Where that absorption is strong, the index is uncertain too, even at long wavelengths. In a magnet one shift for all transitions is crude, and those within an ion's own shell, which colour many such crystals, are missing. Its magnetic order, with its orbitals, has less symmetry than the given structure, and so adds to any difference between polarisations. Domains, or warmth, would average that part out. Local fields would lower the index and the absorption most for light polarised perpendicular to its layers. In our tests on four layered semiconductors, that index less the one within the layers was 0.2 to 0.6 too high, so a large birefringence may be half the real one, and a small one many times too small or of the wrong sign. If p, d or f levels of I form a band edge, spin–orbit coupling mixes them, which can brighten a weak or forbidden transition, though not one that parity forbids, and can shrink the spread between polarisations. r²SCAN+rVV10 misplaces the f levels of Ce, so the transitions from or to them are unreliable.", "The order of its spins splits polarisations that the given structure makes alike, so the spread of the onsets is unsure, and the birefringence may owe something to that order.", "The remaining notes are on the crystal's structure and ground state.", "The magnetic order is undecided, since the lowest states are too close to rank with confidence.", "The gap depends on the order: in r²SCAN+rVV10 and on the same k-points, another state, with opposed spins and no net moment, has a gap that is 0.08 eV wider.", "Beside the open 4f shell of trivalent Ce, the gap in r²SCAN+rVV10 usually opens at the 4f levels, and one of this size was typically a third of HSE06's in our tests."]}, "run_times": {"this_property": ["HSE06 single point with band energies (32 atoms, 12 k-points, bands at 6 k-points, spin-polarised): 75 min on 32 vCPUs (Intel Xeon).", "r²SCAN+rVV10 single point with independent-particle optics, with its SCF unconverged, 4 runs (32 atoms, 108 k-points, spin-polarised): from 23 min (1 k-point for the optics, 144 empty bands) to 91 min (243 empty bands) on 16 vCPUs, summing to 3.3 h.", "r²SCAN+rVV10 single point with independent-particle optics, 2 runs (32 atoms, 108 k-points, spin-polarised): 43 min (1 k-point for the optics, 144 empty bands) and 93 min (243 empty bands, k·p interpolation between the k-points) on 32 vCPUs (Intel Xeon).", "Together these used 165 vCPU-hours."]}}